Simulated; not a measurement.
{"formula": "BiCdS2Br", "space_group": "C2/m", "property": "band gap", "method": {"name": "HSE06, without phonons or spin–orbit coupling, but for the values that name the coupling", "program": "dft", "known_error": "In our tests on 56 compounds of Tl, Pb or Bi, HSE06 without spin–orbit coupling missed the measured gap by 0.5 eV on average, and was usually too wide."}, "notes": ["The change that spin–orbit coupling makes to the gap is from HSE06 made self-consistent with it.", "In our tests on 16 gaps under 4 eV, HSE06 with the coupling was 0.2 eV narrower than measured on average, and it can be 1 eV narrower in an ionic crystal.", "Coordinates of k are in the reciprocal axes of the conventional cell."], "values": {"band_gap_eV": 2.58, "gap_type": "direct", "valence_top_at": "zone-boundary point k = (1, 0, 0)", "conduction_bottom_at": "zone-boundary point k = (1, 0, 0)", "least_direct_gap_eV": 2.58, "band_gap_with_spin_orbit_eV": 2.16, "least_direct_gap_with_spin_orbit_eV": 2.16}, "structure": {"cell": {"a": 13.073, "b": 4.03, "c": 9.656, "beta": 91.58}, "sites": [["Bi", "4i", 0.283, 0, 0.1941], ["Cd", "2a", 0, 0, 0], ["Cd", "2c", 0, 0, 0.5], ["S", "4i", 0.0812, 0, 0.7564], ["S", "4i", 0.3563, 0, 0.9464], ["Br", "4i", 0.3625, 0, 0.57]], "relaxed_in": "r²SCAN", "starting_structure": "a measured one from the Crystallography Open Database"}, "ground_state": {"method": "r²SCAN", "program": "dft", "energy_above_hull_meV_per_atom": 0, "band_gap_eV": 2.15, "band_gap_with_spin_orbit_eV": 1.72, "magnetic_order": "none"}, "run_times": {"this_property": ["HSE06 single point with band energies, 2 runs (10 atoms, bands at 1 k-point): 12 s (16 k-points) and 27 s (48 k-points) on 16 vCPUs (AMD EPYC).", "HSE06+SOC single point with band energies (10 atoms, 16 k-points, bands at 1 k-point): 70 s on 16 vCPUs (AMD EPYC).", "Together these used 29 vCPU-minutes."]}}